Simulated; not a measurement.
{"formula": "Ca3UP4", "space_group": "P2/c", "property": "refractive index and optical absorption", "method": {"name": "r²SCAN with spin–orbit coupling, by independent particles, with the shift that would give HSE06's gap without the coupling, and without excitons, local fields or phonons", "program": "dft", "known_error": "In our tests it missed 15 measured gaps of compounds of Tl, Pb or Bi by 0.4 eV on average, mostly too low, and eight refractive indices were 4% too high."}, "notes": ["Each transition is smeared by 0.1 eV, which limits how well an onset is placed.", "The remaining notes are on the crystal's structure and ground state.", "With spin–orbit coupling a gap in r²SCAN is usually too narrow, so it needn't be nearer the real one than the gap without."], "caution": "Some of these results are doubtful; see the notes after them.", "values": {"refractive_index_at_long_wavelengths": 3.28, "electronic_permittivity": 10.8, "refractive_index_at_589_nm": 3.74, "refractive_index_at_589_nm_by_polarisation": {"at 32° from c": 3.59, "along b": 3.76, "at 52° from a": 3.87}, "birefringence_at_long_wavelengths": 0.285, "birefringence_at_589_nm": 0.272, "abbe_number": null, "onset_of_direct_absorption_at_1_per_μm_eV": 1.46, "onset_above_band_gap_eV": 0.08, "onset_of_direct_absorption_at_10_per_μm_eV": 1.58, "direct_absorption_at_589_nm_per_μm": 25, "efficiency_of_an_ideal_solar_cell_0.5_μm_thick_by_direct_absorption_percent": 30.3}, "structure": {"cell": {"a": 7.043, "b": 8.164, "c": 7.063, "beta": 109.92}, "sites": [["Ca", "2e", 0, 0.1189, 0.25], ["Ca", "2e", 0, 0.6266, 0.25], ["Ca", "2f", 0.5, 0.8773, 0.25], ["U", "2f", 0.5, 0.3685, 0.25], ["P", "4g", 0.2619, 0.144, 0.0206], ["P", "4g", 0.2832, 0.3928, 0.4982]], "relaxed_in": "r²SCAN", "starting_structure": "a calculated one from the Alexandria database"}, "ground_state": {"method": "r²SCAN", "program": "dft", "energy_above_hull_meV_per_atom": 57, "magnetic_order": "none"}, "notes_on_the_results": {"notes": ["Every transition is moved up by 0.65 eV, which without the coupling would make the least direct gap 1.62 eV, as in HSE06. The coupling narrows r²SCAN's least direct gap by 0.16 eV, to 0.81 eV, which the shift makes 1.46 eV. It narrows r²SCAN's band gap by 0.15 eV, and the same change turns the 1.53 eV in HSE06 into 1.38 eV.", "Up to 8 eV, the mean ε₂, smoothed by 0.1 eV, has peaks of 11 at 2.7 eV and 7.0 at 7.0 eV.", "Light of 589 nm lies above the direct gap, so the index there is the real part of a complex one, which we haven't tested and which can change fast with the wavelength. The mean index doesn't rise from 656 nm to 486, where it is 3.82 and 3.56, so it has no Abbe number.", "Sunlight (AM1.5G) offers 33.7 mA/cm² above the band gap of 1.38 eV, of which a film 500 nm thick on a mirror, with no reflection at its front, absorbs 30.4 by direct transitions. With only the radiative loss of a perfect absorber with that gap, a film's efficiency would be 30.3%.", "Without the coupling, by the same functional and shift, absorption would reach 1 per μm at 1.64 eV, which is 0.11 eV above its band gap of 1.53 eV; at 589 nm the absorption would be 33 per μm and the index 4.06; a film's efficiency would be 27.5%.", "With an empty 5f shell, the real absorption can begin far under HSE06's gap. UO₃'s begins about 1 eV under it (Wei et al., Chem. Sci. 16, 6744, 2025), and uranyl salts absorb from 2.5 eV (Skrodzki et al., Sci. Rep. 8, 11629, 2018), though our HSE06 gives UO₂F₂ a gap of 5.0 eV. r²SCAN misplaces the f levels of uranium, so the transitions from or to them are unreliable.", "HSE06's own gap with the coupling is 1.14 eV, where this spectrum takes 1.38.", "The remaining notes are on the crystal's structure and ground state.", "At its size, the gap in r²SCAN is typically 20 to 40% too narrow, by our tests, and can be under half the real one."]}, "run_times": {"this_property": ["r²SCAN single point (16 atoms, 36 k-points): 30 s on 4 vCPUs (Intel Xeon).", "HSE06 single point with band energies (16 atoms, 40 k-points, bands at 9 k-points): 6.0 min on 16 vCPUs (Intel Xeon).", "r²SCAN+SOC single point with band energies (16 atoms, 40 k-points, with a search for the band edges over many further k-points): 47 s on 16 vCPUs (Intel Xeon).", "r²SCAN+SOC single point with independent-particle optics (16 atoms, 90 k-points, 720-point k-mesh for the optics, 250 empty bands): 64 min on 32 vCPUs (Intel Xeon).", "r²SCAN single point with independent-particle optics (16 atoms, 90 k-points, 720-point k-mesh for the optics, 189 bands): 60 s on 16 vCPUs (Intel Xeon).", "r²SCAN single point with independent-particle optics (16 atoms, 90 k-points, 189 bands, k·p interpolation between the k-points): 5.7 min on 4 vCPUs (Intel Xeon).", "Together these used 36 vCPU-hours."]}}